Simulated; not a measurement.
{"fragment": "Hacac", "formula": "C5H8O2", "abbreviations": {"Hacac": "acetylacetone (enol), C5H8O2"}, "face": "θ-CuAl₂(101)", "about": "Part of a network of reactions for the thermal atomic layer deposition of CuAl2 on itself. The slab was cut from the crystal at rev-vdW-DF2's lattice (a = 6.044, c = 4.870 Å), and is 6.3 Å thick, with its lowest 42% of atoms held and Al and Cu outermost. In rev-vdW-DF2 its surface energy is 20% above that of the lowest face that was tried, (001), at chemical potentials midway between those of the film's equilibria with its two neighbouring solids. In rev-vdW-DF2's tests of this slab with Cl, CO and an adatom, a finer k-mesh than the energies' moved an energy of adsorption by up to 0.03 eV (2.5%), a wider cell (where the site was the same) by 0.01 eV (1.1%), and more held layers by 0.11 eV (10.4%), where the percentages are of those energies' mean size. By rev-vdW-DF2's static energies this ending would take up more Al even at the film's Al-poor limit, so a lone fragment here binds to a face that would probably be partly covered. The film is taken to be this form of the crystal, though it may grow in another, or be amorphous.", "method": "Plane-wave PAW DFT. rev-vdW-DF2 made the structures and vibrations, from starts that learned potentials proposed, and r²SCAN+rVV10, optB88-vdW and RPBE are single points on those structures. optB88-vdW is close kin to rev-vdW-DF2, so their agreement shows little, and RPBE has no dispersion, so it binds large fragments too weakly. A star marks what is adsorbed. Each fragment is alone in its cell on a clean face, where a film that grows is crowded and rough. Energies are electronic, with no zero-point energy unless they say so. The slab is Al48Cu24, with its lowest 30 atoms held, in a cell of 1.41 nm² by 25 Å, with a dipole correction. Its k-mesh is 2×2 shifted for structures and 3×3 shifted for energies, which are extrapolated from a Gaussian smearing of 0.2 eV. Each energy had a search for lower electronic states. rev-vdW-DF2's also tested for a magnet, and the other methods have spin only where it found one. Free molecules and solids were relaxed in rev-vdW-DF2 too, in cells and meshes of their own, and each method has one cutoff for them and the slab. Atoms count as bonded within 1.22 times the sum of their covalent radii plus 0.1 Å, and hollows of different stacking aren't told apart. Wavenumbers are with the slab held still, so by the reduced mass the stretch of a bond to one of its atoms is too low, by up to about half where that atom is much the lighter.", "search": "The learned potential PET-MAD relaxed 112 starts, which were made by docking it at random sites. It then tried 96 changes to the lowest. Another learned potential relaxed 144 more starts. DFT relaxed 5 of the proposed structures.", "known_errors": ["Against 9 binding energies of H, O and small molecules on Ru, Rh and Ir, derived from measurements, the mean absolute error was 0.33 eV (29% of the mean size) in rev-vdW-DF2, 0.49 (43%) in r²SCAN+rVV10, 0.33 (29%) in optB88-vdW and 0.29 (25%) in RPBE. In rev-vdW-DF2, all of them were too strong. RPBE's error is mostly that of NH₃ and two alkanes, which it binds too weakly or not at all. In rev-vdW-DF2, 7 differences between them of over 0.2 eV (0.61 on average) were 25% off, and 100% had the right sign. So rev-vdW-DF2 missed our pass mark (0.2 eV and 25%, with differences under 50% off and 85% right in sign). Trends between faces are barely tested. No measured case had a halogen, a precursor or a large ligand, or was on Mo or a compound.", "A random 75 early fragments were searched again, about three times as hard and from another seed. In rev-vdW-DF2 that found a state over 0.1 eV lower (3% of a mean formation energy) in 6 of them, by at most 0.8 eV. The larger ones among them had had about 50 to 65 starts on PET-MAD, where later ones have 112."], "first_starts_that_became_something_else_on_PET-MAD": {"CH3CCHC(CH3)O* + OH*": 2}, "adsorption_energy_eV": {"reaction": "Hacac(g) → Hacac*", "rev-vdW-DF2": -1.22, "r²SCAN+rVV10": -1.42, "optB88-vdW": -1.42, "RPBE": 0.23, "range": "1.65 eV, 154% of their mean size (0.20 eV without RPBE)", "signs": "differ, but only by RPBE's"}, "formation_energy_eV": {"reaction": "5 CH4(g) + 2 H2O(g) → Hacac* + 8 H2(g)", "rev-vdW-DF2": 4.08, "r²SCAN+rVV10": 4.6, "optB88-vdW": 3.81, "RPBE": 6.35, "range": "2.54 eV, 54% of their mean size (0.79 eV without RPBE)", "signs": "agree"}, "desorption": {"about": "Whole, by detailed balance with an ideal gas, assuming that every collision sticks with no barrier, on 15 sites a nm². It may react sooner. The adsorbate's atoms vibrate harmonically on a rigid slab, with imaginary modes and those under 50 cm⁻¹ raised to that, which understates the entropy of what is loosely bound.", "°C": [200, 300, 400], "rev-vdW-DF2_zero_point_change_on_adsorbing_eV": -0.02, "free_energy_of_adsorption_at_10_Pa_eV": {"rev-vdW-DF2": [0.21, 0.5, 0.79], "r²SCAN+rVV10": [0.01, 0.3, 0.59], "optB88-vdW": [0.01, 0.3, 0.59]}, "log10_rate_constant_per_s": {"rev-vdW-DF2": [6.2, 8.3, 9.8], "r²SCAN+rVV10": [4.0, 6.5, 8.2], "optB88-vdW": [4.0, 6.5, 8.3], "range": [2.2, 1.8, 1.6]}, "unbound_at_this_structure_or_too_weakly_bound_for_a_rate_in": ["RPBE"]}, "in_rev-vdW-DF2": {"bonded": "O to 2 Al; C to 1 Al; O to 1 Al", "bonds_to_the_slab_Å": {"O6–Al(s)": [1.91, 2.06], "C9–Al(s)": [2.07], "O14–Al(s)": [1.98]}, "own_bonds_Å": {"C1–C5": 1.49, "C5–O6": 1.37, "C5–C7": 1.35, "C7–C9": 1.48, "C9–C10": 1.51, "C9–O14": 1.59}, "bader_charge_e": -1.74, "bader_charges_e": {"C1": 0.02, "C5": 0.46, "O6": -1.44, "C7": -0.04, "C9": -0.25, "C10": 0.03, "O14": -1.18}, "work_function_eV": {"clean": 4.6, "with_it": 3.95}, "largest_move_of_a_slab_atom_Å": 0.4, "wavenumbers_cm-1": "71 88 115 135 153 185 196 206 222 285 312 330 406 415 469 494 541 599 618 766 916 931 983 1004 1018 1068 1082 1184 1195 1286 1355 1358 1410 1416 1418 1431 1612 2905 2914 2960 2974 2990 3037 3046 3507", "poses_and_their_eV_above_it_on_the_structures_mesh": [["O to 2 Al; C to 1 Al; O to 1 Al", 0.0], ["O to 1 Al (×2); C to 1 Cu; C to 1 Al", 0.0], ["O to 1 Al (×2); C to 1 Cu", 0.04], ["O to 1 Al", 0.17]], "structure_Å": "C1 0.00 0.00 2.78; H2 0.69 0.78 2.43; H3 0.10 -0.10 3.87; H4 -1.02 0.34 2.54; C5 0.28 -1.29 2.11; O6 0.15 -1.31 0.75; C7 0.61 -2.47 2.70; H8 0.67 -2.54 3.79; C9 0.83 -3.67 1.86; C10 0.58 -4.96 2.61; H11 0.86 -5.85 2.02; H12 1.13 -4.98 3.56; H13 -0.50 -5.04 2.82; O14 2.38 -3.67 1.49; H15 2.77 -2.89 1.94; Al(s) 0.33 -0.06 -0.68; Al(s) -0.07 -3.23 0.04; Al(s) 3.12 -3.91 -0.33"}, "run_times": ["a search for a fragment's poses with the learned potential PET-MAD (87 atoms): 980 s on 16 vCPUs (Intel Xeon).", "relaxations with a learned potential, and not DFT (87 atoms): 36 s on one shared H100.", "rev-vdW-DF2 relaxation of a slab, 6 runs (72 to 87 atoms): 53 to 405 s each on 16 vCPUs (AMD EPYC, Intel Xeon).", "rev-vdW-DF2 single point on a slab, with a search for lower electronic states, 4 runs (72 to 87 atoms): 18 to 665 s each on 16 vCPUs (AMD EPYC, Intel Xeon).", "r²SCAN+rVV10 single point on a slab, with a search for lower electronic states, 2 runs (72 to 87 atoms): 274 to 322 s each on 16 vCPUs (Intel Xeon).", "optB88-vdW single point on a slab, with a search for lower electronic states, 2 runs (72 to 87 atoms): 32 to 98 s each on 16 vCPUs (Intel Xeon).", "RPBE single point on a slab, with a search for lower electronic states, 2 runs (72 to 87 atoms): 27 to 76 s each on 16 vCPUs (AMD EPYC, Intel Xeon).", "rev-vdW-DF2 force constants of an adsorbate by finite differences in the DFT code, 3 runs (87 atoms): 425 to 840 s each on 16 vCPUs (AMD EPYC, Intel Xeon)."]}